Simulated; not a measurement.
{"formula": "Cs2LiCdSb2", "space_group": "Ibam", "property": "Bader charges", "method": {"name": "r²SCAN+rVV10, with Bader's analysis of the density", "program": "our DFT code", "known_error": "In our tests on over 100 crystals, our DFT code's and VASP's mean charges of an element differed by 0.01 e in the median, and by about 0.3 e at most, in perchlorates, where our DFT code's match a calculation with all the electrons."}, "notes": ["A Bader charge is not an oxidation state: in a salt it's usually smaller, and in an alloy it also counts how the atoms share the space.", "Our own script averages the atoms' charges, and gives any maximum of the density on a bond between two like atoms of a non-metal or metalloid to those atoms.", "Electrons between the atoms, as in an electride, count as an atom's unless the density has a maximum there.", "The values leave out spin–orbit coupling."], "caution": "The crystal's structure or ground state is in some doubt; see the notes after the results.", "values": {"mean_charges_e": {"Cs": 0.68, "Li": 0.87, "Cd": 0.22, "Sb": -1.22}, "mean_basin_volumes_Å3": {"Cs": 41.4, "Li": 4.3, "Cd": 24.0, "Sb": 51.4}}, "structure": {"cell": {"a": 7.045, "b": 17.127, "c": 7.107}, "sites": [["Cs", "8j", 0.2466, 0.1732, 0], ["Li", "4a", 0, 0, 0.25], ["Cd", "4b", 0.5, 0, 0.25], ["Sb", "8j", 0.2473, 0.4121, 0]], "relaxed_in": "r²SCAN+rVV10", "starting_structure": "a calculated one from the Alexandria database"}, "ground_state": {"method": "r²SCAN+rVV10", "program": "our DFT code", "energy_above_hull_meV_per_atom": 55, "magnetic_order": "ferromagnetic", "kind_of_order_is_decided_in_this_method": false}, "notes_on_the_results": {"notes": ["The remaining notes are on the crystal's structure and ground state.", "The magnetic order is undecided, since the lowest states are too close to rank with confidence. DFT often gives a metal weak moments that the real one lacks, so this one's may not be real."]}, "run_times": {"this_property": ["Our DFT code, r²SCAN+rVV10 single point with Bader charges (12 atoms, 200 k-points, spin-polarised): 91 s on 16 vCPUs (Intel Xeon)."]}}